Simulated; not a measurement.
{"formula": "ScPd2Ge3", "space_group": "I4/mmm", "property": "electric field gradients and quadrupole couplings", "method": {"name": "r²SCAN", "program": "our DFT code", "known_error": "In our tests on 74 crystals, 83 quadrupole couplings of various elements lay typically 10% from the measured ones, and within 25% four times in five, though small ones can be far off."}, "notes": ["The gradients are for atoms at rest. Vzz is the tensor's principal value of largest size. A coupling is the size of eQVzz/h, for the isotope's tabulated quadrupole moment Q (Stone, IAEA, INDC(NDS)-0833, 2021). A site's number counts its element's sites in the structure's order."], "caution": "Some of these results are doubtful; see the notes after them.", "values": {"sites": {"Sc": {"Vzz_1e21_V_per_m2": 0.96, "asymmetry": 0.0, "Vzz_axis": "along c", "isotope": "45Sc", "quadrupole_coupling_size_MHz": 5.11, "highest_NQR_line_MHz": 1.1}, "Pd1": {"Vzz_1e21_V_per_m2": -1.28, "asymmetry": 0.0, "isotope": "105Pd", "quadrupole_coupling_size_MHz": 20.4, "highest_NQR_line_MHz": 6.11}, "Pd2": {"Vzz_1e21_V_per_m2": -5.51, "asymmetry": 0.0, "isotope": "105Pd", "quadrupole_coupling_size_MHz": 87.9, "highest_NQR_line_MHz": 26.4}, "Ge1": {"Vzz_1e21_V_per_m2": -4.25, "asymmetry": 0.0, "isotope": "73Ge", "quadrupole_coupling_size_MHz": 20.1, "highest_NQR_line_MHz": 3.35}, "Ge2": {"Vzz_1e21_V_per_m2": 8.31, "asymmetry": 0.15, "isotope": "73Ge", "quadrupole_coupling_size_MHz": 39.4, "highest_NQR_line_MHz": 6.55}}}, "structure": {"cell": {"a": 4.027, "c": 26.193}, "sites": [["Sc", "4e", 0, 0, 0.155], ["Pd", "4d", 0, 0.5, 0.25], ["Pd", "4e", 0, 0, 0.399], ["Ge", "4e", 0, 0, 0.3081], ["Ge", "8g", 0, 0.5, 0.0474]], "relaxed_in": "r²SCAN", "starting_structure": "a guess, made by putting other elements into a structure that a learned potential had relaxed, and scaling its cell"}, "ground_state": {"method": "r²SCAN", "program": "our DFT code", "energy_above_hull_meV_per_atom": 128, "magnetic_order": "none"}, "notes_on_the_results": {"notes": ["The gradient at Pd1 and Pd2 is what is left of large parts that cancel. In our repeats of gradients over 0.3 × 10²¹ V/m² that passed our other checks, our DFT code's and VASP's sizes differed by over a quarter at 3 of 36 sites of Pd and 12 of 55 of Pt.", "At Pd1, Pd2, Ge1 and Ge2, a coarser mesh of k-points may change the gradient by up to a quarter, or by 0.04 × 10²¹ V/m² where it is small."]}, "run_times": {"this_property": ["Our DFT code, r²SCAN single point with electric field gradients (12 atoms, 1,024 k-points): 13 s on 16 vCPUs (AMD EPYC).", "Our DFT code, r²SCAN single point with electric field gradients (12 atoms, 400 k-points): 19 s on 4 vCPUs (AMD EPYC).", "Together these used 4.7 vCPU-minutes."]}}